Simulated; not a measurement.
{"formula": "ScCu2AgGa2", "space_group": "P-3m1", "property": "Bader charges", "method": {"name": "r²SCAN, with Bader's analysis of the density", "program": "our DFT code", "known_error": "In our tests on over 100 crystals, our DFT code's and VASP's mean charges of an element differed by 0.01 e in the median, and by about 0.3 e at most, in perchlorates, where our DFT code's match a calculation with all the electrons."}, "notes": ["A Bader charge is not an oxidation state: in a salt it's usually smaller, and in an alloy it also counts how the atoms share the space.", "Our own script averages the atoms' charges, and gives any maximum of the density on a bond between two like atoms of a non-metal or metalloid to those atoms.", "Electrons between the atoms, as in an electride, count as an atom's unless the density has a maximum there."], "structure": {"cell": {"a": 4.251, "c": 5.944}, "sites": [["Sc", "1a", 0, 0, 0], ["Cu", "2d", "1/3", "2/3", 0.2642], ["Ag", "1b", 0, 0, 0.5], ["Ga", "2d", "1/3", "2/3", 0.744]], "relaxed_in": "r²SCAN", "starting_structure": "a calculated one from the Alexandria database"}, "values": {"mean_charges_e": {"Sc": 1.55, "Cu": -0.43, "Ag": -0.32, "Ga": -0.19}, "mean_basin_volumes_Å3": {"Sc": 11.1, "Cu": 15.3, "Ag": 17.9, "Ga": 16.8}}, "ground_state": {"method": "r²SCAN", "program": "our DFT code", "energy_above_hull_meV_per_atom": 71, "magnetic_order": "none"}, "run_times": {"this_property": ["Our DFT code, r²SCAN single point with Bader charges (6 atoms, 1,152 k-points): 21 s on 4 vCPUs (Intel Xeon)."]}}